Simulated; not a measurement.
{"formula": "Ca2Au3In4Si2", "space_group": "Cmmm", "property": "Mössbauer parameters", "of": {"nucleus": "197Au"}, "method": {"name": "r²SCAN", "program": "dft", "known_error": "Those of linear gold(I) were 11 to 38% too small, and those of square-planar gold(III) up to 1.9 mm/s off, most of all where the measured one is near zero."}, "notes": ["Spin–orbit coupling is left out, which can move the gradients at and beside Au and In. In our tests it moved some heavy elements' by next to nothing, and Bi's in Bi₂Se₃ by over half.", "The line was fitted to shifts from −1.47 to +2.45 mm/s, so one outside that range may be further off."], "caution": "Some of these results are doubtful; see the notes after them.", "values": {"sites": {"Au1": {"isomer_shift_mm_per_s": null, "quadrupole_splitting_mm_per_s": null}, "Au2": {"isomer_shift_mm_per_s": null, "quadrupole_splitting_mm_per_s": -2.32, "Vzz_1e21_V_per_m2": -21.4, "asymmetry": 0.37, "Vzz_axis": "along b (towards a neighbouring Si)"}}}, "structure": {"cell": {"a": 4.332, "b": 25.831, "c": 4.474}, "sites": [["Ca", "4i", 0, 0.1828, 0], ["Au", "2a", 0, 0, 0], ["Au", "4j", 0, 0.3635, 0.5], ["In", "4i", 0, 0.4306, 0], ["In", "4j", 0, 0.0665, 0.5], ["Si", "4j", 0, 0.2709, 0.5]], "relaxed_in": "r²SCAN", "starting_structure": "a calculated one, made by putting other elements into a structure from the Materials Project or the Crystallography Open Database and relaxing it with the learned potential PET-OMat"}, "ground_state": {"method": "r²SCAN", "program": "dft", "energy_above_hull_meV_per_atom": 39, "magnetic_order": "none"}, "notes_on_the_results": {"notes": ["The parameters are for atoms at rest. Velocities are for the γ ray of 77.3 keV. The splitting has the sign of eQVzz, for the ground level's tabulated quadrupole moment Q of +547 mb (Stone, IAEA, INDC(NDS)-0833, 2021). A site's number counts its element's sites in the structure's order.", "At Au1 the isomer shift comes out as +3.83 mm/s.", "At Au1 the quadrupole splitting comes out as 0.14 mm/s in size. That isn't given as a value, since a coarser mesh of k-points changes it by 0.14 mm/s.", "At Au2 the isomer shift comes out as +4.12 mm/s.", "By Löwdin's projections in the DFT code, Au2's d orbitals hold 9.61 electrons, and dxy + dx²−y² − (dxz + dyz)/2 − dz² is +0.07, with z along the axis of Vzz. These counts move charge from anions to cations, so they compare only between sites with like neighbours, and to about 0.03 electron. A positive imbalance makes Vzz more positive, but uneven p orbitals, which aren't counted, often outweigh it.", "The isomer shift is against a source in Pt, from the density at the nucleus by a straight line that is fitted to the measured shifts of 12 sites. It misses those by nearly a fifth of their range, so the shift isn't given as a value."]}, "run_times": {"this_property": ["r²SCAN single point with electric field gradients (11 atoms, 800 k-points): 56 s on 4 vCPUs (Intel Xeon).", "r²SCAN single point with electric field gradients on a coarser k-mesh as a check (11 atoms, 495 k-points): 24 s on 4 vCPUs (Intel Xeon).", "r²SCAN single point (11 atoms, 432 k-points): 10 s on 16 vCPUs (AMD EPYC).", "Together these used 8.0 vCPU-minutes."]}}